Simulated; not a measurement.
{"material": "amorphous SiO₂/largely crystalline HfO₂ with an oxide layer of 75% Sc and 25% Ga", "family": "dipole layers between amorphous silica and largely crystalline hafnia", "design": {"dopant": "Ga", "codopant": "Sc", "share": 75}, "added_cations_1e14_per_cm2": {"Ga": 1.81, "Sc": 5.44}, "method": "Learned potentials made this structure. NEP89 quenched the two films, and PET-MAD relaxed them, and then, with every mass set to 25 u, melted the middle of the stack at 5000 K, held it at 3200 K for 4.5 ps, cooled it to 1400 K in 9 ps and then to 100 K, and relaxed it. r²SCAN at 500 eV (PAW, Γ point, dipole correction) then relaxed it for up to 12 steps, towards 0.12 eV/Å. Atoms tagged 0 stayed where the potentials put them, and those tagged 2 moved as one body. The undoped stacks' and crystalline oxides' values were calculated beforehand in the DFT code, with the same PAW files. A threshold shift is the vacuum step of a blank, which is the same stack with a layer of HfO₂, less this stack's.", "check_against_measurements": "This method missed its check: for six elements, differences between mean shifts were 0.32 V off, where 0.25 was allowed and predicting no change gives 0.44. That supports a large change's direction, and not its size. The other quantities are unchecked. No measured shift was compared for Ga. Measured with Sc alone, in other stacks: −0.05 V for a whole film of its oxide, with fixed charge taken out (Adachi et al., ECS Transactions 11(4), 157, 2007).", "limits": "There is no silicon channel, gate metal or fixed charge, and the layer was put at the interface by hand. The potentials have no explicit long-range electrostatics. PET-MAD's energies favour large dipoles more than r²SCAN's do, so it probably exaggerates differences between layers. The slab's free faces can set its gap. The melt's height is fixed by an assumed volume for each oxide, which the added thickness mostly repeats.", "note": "This is one small glass. Its step scatters from glass to glass by 0.6 to 1.2 V, depending on the layer, so only the mean of many is a prediction. A state's shares are as the DFT code divides it among the atoms, and another division would give other shares.", "zero_of_the_shifts": "The blank only adds HfO₂ to HfO₂, which should shift nothing, yet its vacuum step lies 0.26 ± 0.05 V from that of the stack with no layer, for an unknown cause. So the zero of these shifts is unsure by about that much, and those from the blank were mostly more negative than the measured ones. This layer's mean shift is negative from the blank and positive from the stack with no layer, so the calculation doesn't show which way it moves a threshold.", "threshold_shift_of_all_cells_V": {"mean": -0.206, "standard_error": 0.065, "cells": 125, "mean_from_the_stack_with_no_layer": 0.062}, "r2SCAN": {"vacuum_step_hafnia_less_silica_eV": -0.894, "slab_gap_eV": 3.945, "highest_filled_state_shares": {"O": 0.95, "Si": 0.0, "Hf": 0.04, "Ga": 0.01, "Sc": 0.0}, "lowest_empty_state_shares": {"O": 0.3, "Si": 0.01, "Hf": 0.16, "Ga": 0.05, "Sc": 0.48}, "threshold_shift_V": -0.104, "largest_force_left_eV_per_angstrom": 0.086, "dopants": {"Ga": {"effective_coordination_number": 3.92, "oxygen_bond_angstrom": 1.867, "share_of_its_oxygens_on_Si": 0.12, "share_of_its_oxygens_on_Hf": 0.88}, "Sc": {"effective_coordination_number": 4.42, "oxygen_bond_angstrom": 2.047, "share_of_its_oxygens_on_Si": 0.5, "share_of_its_oxygens_on_Hf": 0.58}}, "Si_O_Si_bridges": 41, "oxygens_on_one_Si": 14, "O_O_bonds": 0}, "structure_from_the_learned_potentials": {"cell_angstrom": [10.5, 10.5, 29.0], "elements": "O O Si Si Si Si O Si O O O Si O O O O O O O O Si Si Si Si O O O O O O O Si O O O O O O Si O Si O O O Si Si Si Si O O Si Si Si O O O Si O O O O O O Si Si Si O O O O O O Hf O O O Hf O Hf O O Hf Hf O Hf O O O O Hf O Hf Hf O O O O O O O O O O O O O O O O Hf O O Hf Hf O Hf O O O O Hf Hf Hf O Hf Hf Hf Hf O O O O O O Hf O O O O Hf Hf O O Hf Ga O O O O Sc O O O O O Ga Sc Sc Sc O Sc O Sc O", "tags": "01000011111001110101001001000010001001101101101111101111101100010011000011211122222122212221112211222121211111121222211212121221121122211211212111111111111111111111", "positions_angstrom": [[1.488, 1.186, 7.086], [3.789, 1.22, 10.358], [5.208, 3.607, 6.431], [2.001, 6.512, 8.652], [0.108, 1.765, 7.781], [2.524, 10.424, 6.861], [6.747, 0.59, 17.807], [9.933, 0.804, 16.772], [6.124, 2.001, 11.746], [4.307, 0.504, 12.867], [0.533, 1.795, 13.004], [10.142, 4.735, 8.081], [2.964, 9.984, 8.379], [10.178, 7.301, 15.006], [5.353, 9.641, 9.994], [8.31, 0.248, 13.218], [0.076, 7.246, 5.287], [7.955, 2.943, 14.909], [6.92, 10.474, 6.299], [6.546, 8.758, 13.428], [5.449, 0.636, 6.633], [6.545, 5.991, 6.572], [4.155, 4.66, 11.899], [3.738, 6.014, 6.296], [5.057, 3.62, 8.047], [6.769, 3.741, 9.882], [7.717, 6.801, 5.816], [5.443, 2.107, 5.954], [2.614, 6.814, 5.463], [1.752, 9.341, 5.929], [1.869, 6.789, 10.252], [5.653, 4.68, 9.11], [9.348, 0.839, 7.272], [1.266, 7.563, 7.655], [7.638, 9.318, 11.069], [9.539, 5.99, 7.26], [3.376, 6.123, 7.88], [9.006, 8.169, 12.863], [10.033, 3.304, 10.374], [9.103, 8.836, 6.402], [6.3, 8.108, 14.901], [0.126, 2.047, 9.446], [10.342, 3.314, 7.301], [1.362, 9.844, 13.914], [7.231, 2.409, 10.636], [9.23, 7.217, 6.216], [4.51, 1.665, 11.78], [7.885, 9.301, 12.655], [4.681, 5.087, 10.366], [9.254, 4.328, 9.365], [1.186, 0.916, 14.175], [4.172, 0.146, 9.258], [1.342, 5.733, 11.457], [8.761, 2.722, 11.339], [0.58, 4.276, 11.164], [5.854, 9.474, 15.745], [9.665, 6.852, 13.481], [7.96, 9.428, 8.496], [3.787, 3.077, 11.997], [7.41, 1.086, 9.743], [6.523, 4.466, 6.005], [3.907, 4.44, 5.868], [3.986, 0.092, 6.113], [6.995, 9.979, 9.76], [1.427, 7.761, 6.039], [8.323, 10.082, 7.07], [5.016, 5.026, 13.194], [2.736, 5.392, 12.171], [5.176, 6.732, 6.105], [1.083, 5.178, 8.692], [6.45, 5.825, 8.223], [5.37, 0.556, 8.252], [7.665, 1.403, 19.517], [2.195, 6.299, 15.094], [7.546, 4.255, 21.891], [2.437, 4.093, 16.435], [4.257, 0.024, 14.777], [7.09, 3.175, 18.337], [7.547, 8.036, 23.27], [0.551, 6.79, 21.688], [4.046, 4.261, 21.9], [5.797, 5.372, 22.174], [4.044, 8.039, 23.275], [9.371, 5.552, 19.968], [5.797, 0.128, 22.182], [0.546, 4.26, 21.9], [9.296, 1.49, 23.662], [4.282, 3.257, 18.332], [2.295, 1.495, 23.67], [4.046, 2.791, 23.294], [5.796, 1.492, 23.66], [0.608, 6.946, 19.557], [7.532, 7.069, 19.524], [2.324, 2.855, 19.941], [2.296, 9.187, 23.706], [2.296, 3.94, 23.713], [4.038, 5.928, 18.117], [2.265, 0.307, 19.976], [9.293, 3.936, 23.712], [0.549, 9.514, 21.89], [4.039, 1.542, 21.707], [5.916, 8.139, 19.988], [2.295, 6.745, 23.653], [3.35, 0.942, 17.723], [7.545, 1.538, 21.705], [9.663, 4.829, 16.358], [10.496, 1.286, 15.322], [5.88, 5.596, 19.985], [7.625, 5.664, 17.96], [5.74, 4.752, 18.096], [0.644, 0.597, 17.857], [4.034, 6.79, 21.689], [9.129, 8.111, 16.8], [0.548, 8.037, 23.275], [5.798, 9.183, 23.702], [2.296, 0.133, 22.188], [7.546, 9.51, 21.884], [1.036, 5.907, 17.915], [8.762, 5.53, 13.6], [4.045, 9.514, 21.89], [2.301, 9.639, 17.93], [0.546, 2.79, 23.294], [3.88, 1.565, 19.599], [9.298, 6.74, 23.642], [0.473, 1.78, 19.628], [9.296, 5.371, 22.174], [2.296, 5.377, 22.179], [4.147, 7.319, 19.617], [5.742, 0.793, 20.102], [5.799, 3.937, 23.712], [7.307, 8.292, 17.857], [2.187, 8.189, 19.435], [5.794, 6.743, 23.64], [0.548, 1.542, 21.707], [7.546, 2.788, 23.29], [2.295, 5.667, 20.126], [9.302, 0.33, 20.024], [9.295, 9.181, 23.7], [0.787, 8.544, 16.984], [9.124, 4.161, 18.398], [9.298, 0.127, 22.183], [4.26, 8.952, 18.282], [7.545, 6.784, 21.686], [2.408, 4.399, 18.579], [0.968, 5.343, 16.106], [0.456, 6.558, 12.518], [4.954, 7.253, 14.913], [0.557, 3.437, 18.374], [7.59, 7.298, 15.476], [3.502, 2.418, 16.411], [9.168, 2.826, 19.917], [5.148, 1.604, 15.591], [5.771, 4.556, 16.067], [2.609, 1.423, 14.873], [8.956, 1.93, 17.403], [5.924, 9.465, 17.686], [9.104, 1.966, 13.5], [4.168, 5.533, 14.921], [6.965, 2.09, 16.454], [3.038, 9.414, 15.956], [1.568, 8.257, 15.126], [9.462, 7.849, 18.855], [7.909, 4.992, 15.25], [9.033, 10.0, 16.44]]}, "structure_after_r2SCAN": {"cell_angstrom": [10.5, 10.5, 29.0], "elements": "O O Si Si Si Si O Si O O O Si O O O O O O O O Si Si Si Si O O O O O O O Si O O O O O O Si O Si O O O Si Si Si Si O O Si Si Si O O O Si O O O O O O Si Si Si O O O O O O Hf O O O Hf O Hf O O Hf Hf O Hf O O O O Hf O Hf Hf O O O O O O O O O O O O O O O O Hf O O Hf Hf O Hf O O O O Hf Hf Hf O Hf Hf Hf Hf O O O O O O Hf O O O O Hf Hf O O Hf Ga O O O O Sc O O O O O Ga Sc Sc Sc O Sc O Sc O", "tags": "01000011111001110101001001000010001001101101101111101111101100010011000011211122222122212221112211222121211111121222211212121221121122211211212111111111111111111111", "positions_angstrom": [[1.488, 1.186, 7.086], [3.805, 1.273, 10.31], [5.208, 3.607, 6.431], [2.001, 6.512, 8.652], [0.108, 1.765, 7.781], [2.524, 10.424, 6.861], [6.981, 0.713, 17.642], [10.132, 0.946, 16.601], [6.172, 1.973, 11.697], [4.362, 0.452, 12.753], [0.693, 1.923, 12.839], [10.142, 4.735, 8.081], [2.964, 9.984, 8.379], [10.315, 7.401, 14.898], [5.364, 9.669, 10.005], [8.395, 0.382, 13.187], [0.076, 7.246, 5.287], [8.136, 3.087, 14.776], [6.92, 10.474, 6.299], [6.65, 8.878, 13.368], [5.449, 0.636, 6.633], [6.545, 5.991, 6.572], [4.192, 4.668, 11.892], [3.738, 6.014, 6.296], [5.057, 3.62, 8.047], [6.786, 3.764, 9.874], [7.717, 6.801, 5.816], [5.443, 2.107, 5.954], [2.614, 6.814, 5.463], [1.752, 9.341, 5.929], [1.932, 6.791, 10.24], [5.653, 4.68, 9.11], [9.348, 0.839, 7.272], [1.266, 7.563, 7.655], [7.698, 9.434, 11.041], [9.539, 5.99, 7.26], [3.376, 6.123, 7.88], [9.148, 8.344, 12.798], [10.063, 3.317, 10.364], [9.103, 8.836, 6.402], [6.441, 8.212, 14.838], [0.144, 2.056, 9.439], [10.342, 3.314, 7.301], [1.445, 9.966, 13.775], [7.264, 2.424, 10.598], [9.23, 7.217, 6.216], [4.558, 1.666, 11.73], [7.988, 9.438, 12.613], [4.674, 5.083, 10.348], [9.264, 4.329, 9.362], [1.358, 1.046, 14.01], [4.172, 0.146, 9.258], [1.388, 5.743, 11.435], [8.787, 2.737, 11.308], [0.579, 4.314, 11.156], [6.027, 9.58, 15.685], [9.753, 6.989, 13.386], [7.96, 9.428, 8.496], [3.876, 3.079, 12.033], [7.432, 1.133, 9.658], [6.523, 4.466, 6.005], [3.907, 4.44, 5.868], [3.986, 0.092, 6.113], [7.004, 10.028, 9.737], [1.427, 7.761, 6.039], [8.323, 10.082, 7.07], [5.076, 5.107, 13.141], [2.751, 5.345, 12.159], [5.176, 6.732, 6.105], [1.083, 5.178, 8.692], [6.45, 5.825, 8.223], [5.37, 0.556, 8.252], [7.898, 1.536, 19.335], [2.339, 6.441, 14.943], [7.77, 4.384, 21.7], [2.693, 4.256, 16.239], [4.449, 0.091, 14.679], [7.303, 3.298, 18.174], [7.771, 8.164, 23.079], [0.776, 6.918, 21.497], [4.271, 4.389, 21.709], [6.021, 5.5, 21.983], [4.269, 8.167, 23.084], [9.587, 5.668, 19.787], [6.021, 0.256, 21.991], [0.771, 4.388, 21.709], [9.52, 1.619, 23.472], [4.505, 3.371, 18.155], [2.52, 1.623, 23.479], [4.27, 2.919, 23.103], [6.021, 1.621, 23.469], [0.821, 7.067, 19.373], [7.748, 7.172, 19.348], [2.553, 2.982, 19.753], [2.521, 9.316, 23.516], [2.52, 4.068, 23.522], [4.26, 6.054, 17.916], [2.484, 0.438, 19.782], [9.517, 4.064, 23.521], [0.773, 9.642, 21.699], [4.263, 1.67, 21.516], [6.118, 8.241, 19.79], [2.519, 6.873, 23.462], [3.566, 1.067, 17.521], [7.769, 1.666, 21.514], [9.867, 4.928, 16.168], [10.676, 1.459, 15.155], [6.103, 5.704, 19.807], [7.848, 5.781, 17.757], [5.958, 4.865, 17.929], [0.86, 0.734, 17.661], [4.259, 6.918, 21.498], [9.328, 8.254, 16.663], [0.772, 8.166, 23.084], [6.023, 9.312, 23.511], [2.521, 0.262, 21.997], [7.771, 9.638, 21.693], [1.227, 6.008, 17.741], [8.811, 5.693, 13.451], [4.269, 9.643, 21.699], [2.491, 9.762, 17.763], [0.77, 2.919, 23.104], [4.104, 1.682, 19.4], [9.522, 6.869, 23.451], [0.704, 1.91, 19.442], [9.521, 5.499, 21.983], [2.52, 5.506, 21.988], [4.338, 7.436, 19.43], [5.961, 0.906, 19.909], [6.024, 4.065, 23.522], [7.53, 8.431, 17.723], [2.387, 8.31, 19.258], [6.019, 6.872, 23.45], [0.772, 1.671, 21.516], [7.77, 2.917, 23.1], [2.53, 5.797, 19.931], [9.533, 0.459, 19.83], [9.519, 9.309, 23.509], [0.969, 8.657, 16.848], [9.355, 4.28, 18.209], [9.522, 0.256, 21.992], [4.449, 9.098, 18.143], [7.769, 6.912, 21.495], [2.627, 4.517, 18.398], [1.148, 5.451, 15.935], [0.539, 6.65, 12.448], [5.098, 7.363, 14.854], [0.789, 3.544, 18.17], [7.751, 7.42, 15.367], [3.719, 2.539, 16.218], [9.407, 2.956, 19.729], [5.352, 1.71, 15.41], [5.968, 4.653, 15.912], [2.785, 1.515, 14.722], [9.161, 2.069, 17.238], [6.137, 9.596, 17.624], [9.267, 2.075, 13.412], [4.287, 5.646, 14.886], [7.149, 2.212, 16.289], [3.198, 9.498, 15.796], [1.705, 8.386, 14.966], [9.671, 7.97, 18.708], [8.047, 5.129, 15.132], [9.251, 10.136, 16.263]]}, "run_times": ["melt and quench of 2 cells with the learned potential PET-MAD, 64 runs (164 atoms): 4,152 to 5,146 s each on 4 vCPUs (AMD EPYC).", "r²SCAN relaxation, 127 runs (164 atoms): 97 to 1,127 s each on 16 vCPUs (AMD EPYC, Intel Xeon).", "HSE06 single point, 4 runs (164 atoms): 407 to 981 s each on 16 vCPUs (AMD EPYC, Intel Xeon)."]}